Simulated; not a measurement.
{"formula": "BaCa(CO3)2", "space_group": "P2_1/m", "property": "point defect", "of": {"defect": "La on Ba's site"}, "method": {"name": "r²SCAN supercell at one k-point, searched from several starting structures in PBEsol, relaxed in VASP, given its energies by single points in our DFT code, corrected for its size, and set against HSE06's band edges", "program": "VASP 6.6.1 for the supercells' structures, with our DFT code for their energies, our DFT code for the band edges and the permittivity, and pydefect 0.10.1 for the correction", "known_error": "Twenty donors' levels were 0.15 eV from measured ones on average, but the seven deeper than 0.1 eV were 0.4 off and the worst 1.4; formation energies were 0.5 eV off for Schottky and Frenkel pairs, nearly all in halides, and a like calculation of neutral oxygen vacancies was 0.8 eV off. All those tests but the oxygen vacancies' had VASP's energies for the supercells, and not our DFT code's. The cells weren't relaxed again in our DFT code, which would usually change the energies only slightly. A capture's relaxation and emission peak are more sensitive to that."}, "notes": ["Charges from +1 to −3 were calculated, in a supercell of 80 atoms whose images lie 10.3 Å apart. There, at one mean-value k-point, away from Γ, VASP relaxed 18 defect structures with PBEsol, and then, with r²SCAN, the best at each charge that the defect held. A relaxation stops, often at its first step in the second functional, once it is predicted to gain under 4 meV more in the first or 8 meV in the second, and that gain is counted. One that runs out of steps may have up to 50 meV left. The size correction (after Kumagai and Oba) uses a static permittivity of 7.4 to 9.6 by axis.", "Where La has a partly filled d or f shell, its levels are less sure, since r²SCAN misplaces such a shell.", "The remaining notes are on the crystal's structure and ground state.", "The gap in r²SCAN is typically 20 to 30% too narrow, by our tests."], "structure": {"cell": {"a": 6.541, "b": 5.249, "c": 8.094, "beta": 106.21}, "sites": [["Ba", "2e", 0.2102, 0.25, 0.3518], ["Ca", "2e", 0.3038, 0.25, 0.8767], ["C", "2e", 0.7478, 0.25, 0.399], ["C", "2e", 0.7531, 0.25, 0.8854], ["O", "2e", 0.64, 0.25, 0.5085], ["O", "2e", 0.9374, 0.25, 0.8638], ["O", "4f", 0.1923, 0.5382, 0.6538], ["O", "4f", 0.3475, 0.5394, 0.1064]], "relaxed_in": "r²SCAN", "starting_structure": "a measured one from the Crystallography Open Database"}, "values": {"host_band_gap_eV": 6.72, "stable_charges": [1, -1, -2, -3], "transition_levels": [{"charges": "+1/-1", "above_valence_band_eV": 4.75, "below_conduction_band_eV": 1.98}, {"charges": "-1/-2", "above_valence_band_eV": 5.99, "below_conduction_band_eV": 0.73}, {"charges": "-2/-3", "above_valence_band_eV": 6.39, "below_conduction_band_eV": 0.33}], "formation_energy_with_fermi_level_at_valence_band_top_eV": {"+1": -2.51, "0": 2.6, "-1": 6.99, "-2": 12.98, "-3": 19.37}, "formation_energy_with_fermi_level_in_mid_gap_eV": 0.85, "growth_for_these_energies": {"favours_the_defect": "most", "chemical_potentials_from_elements_at_0_K_eV": {"La": -5.97, "Ba": -4.81}, "in_equilibrium_with": ["elemental C", "solid CaCO₃ from the Materials Project", "solid La₂(CO₃)₃ from our own calculations", "solid La₂O₂(CO₃) from the Materials Project"]}, "unpaired_electrons": {"+1": 0, "-1": 0, "-2": 1, "-3": 0}, "capture_of_a_carrier": {"charge_before": -1, "captures": "hole", "zero_phonon_line_eV": 4.39, "relaxation_energy_eV": 2.71, "mean_phonon_energy_meV": 72, "huang_rhys_factor": null, "classical_barrier_to_nonradiative_capture_eV": 0.26, "emission_peak_if_radiative_eV": 1.67, "emission_width_at_300_K_eV": 1.11}}, "ground_state": {"method": "r²SCAN", "program": "our DFT code", "energy_above_hull_meV_per_atom": 0, "magnetic_order": "none"}, "notes_on_the_results": {"notes": ["Aligned by the mean electrostatic potential, HSE06's valence-band top lies 0.87 eV below r²SCAN's, and its conduction-band bottom 0.47 eV above r²SCAN's, whose gap is 5.38 eV with the supercell's settings. Unless it is said below, a deep level stays put while those edges move, so its depth changes by that edge's shift.", "The formation energies and levels are from single points in our DFT code with r²SCAN, at the same k-point, on the structures that VASP relaxed: the perfect cell's and the defect's at charges of +1, 0, −1, −2 and −3. The elements' energies are our DFT code's too, as the chemical potentials are. The structures, the spins, the orbitals that decide which states count and the relaxation that follows a capture are VASP's. So are r²SCAN's own gap and band edges above, and the energy by which the perfect crystal traps a carrier, which therefore compares only roughly with the energies here.", "The level (+1/−1) takes more than one electron at once (negative U), and there the charge 0 lies 0.36 eV higher.", "At a charge of +1, it has 10 O at 2.44 to 3.20 Å and 5 C at 2.98 to 3.36 Å, where Ba had 11 O at 2.74 to 3.15 Å and 5 C at 3.15 to 3.30 Å (of which 1 O is now 3.48 Å away). At a charge of −1, it has 8 O at 2.09 to 2.99 Å and 3 C at 3.15 to 3.40 Å, where Ba had 11 O at 2.74 to 3.15 Å and 5 C at 3.15 to 3.30 Å (of which 2 C are now 3.62 to 3.80 Å away and 3 O are now 3.34 to 3.83 Å away), and lies 0.6 Å off the site, and one C atom has moved 0.9 Å away from the defect's site. At a charge of −2, with one unpaired electron and 51% of the atoms' spin on one C, it has 7 O at 2.09 to 2.97 Å and 3 C at 3.18 to 3.42 Å, where Ba had 11 O at 2.74 to 3.15 Å and 5 C at 3.15 to 3.30 Å (of which 2 C are now 3.66 to 3.99 Å away and 4 O are now 3.07 to 3.89 Å away), and lies 0.7 Å off the site, and one C atom has moved 1.0 Å away from the defect's site. At a charge of −3, it has 7 O at 2.38 to 2.79 Å and 3 C at 2.43 to 3.26 Å, where Ba had 11 O at 2.74 to 3.15 Å and 5 C at 3.15 to 3.30 Å (of which 2 C are now 3.79 to 4.32 Å away and 4 O are now 3.32 to 4.34 Å away), and lies 1.0 Å off the site, and 2 O atoms have moved 0.5 to 0.7 Å off their sites.", "At a charge of −1 the defect can capture a hole from the valence-band top, which frees 4.39 eV. The atoms then move, by 10.1 amu^½ Å in mass-weighted distance, and give 2.71 eV to phonons, so the emission peaks at 1.67 eV. Of that relaxation, 0.41 eV is the correction for the cell's size, mostly for the ions' polarisation beyond it. The motion and its forces are only those within the cell. By the forces that set off that motion, the phonons' mean energy is 72 meV, and so the Huang–Rhys factor is 37. That makes the band 1.04 eV wide at half its height in the cold, and 1.11 eV at 300 K. The two states' parabolas cross 0.26 eV up, which is the classical barrier to capture without light. Any error in HSE06's gap passes into these energies. This capture is at the level (0/−1), 4.39 eV above the valence-band top and 2.33 eV below the conduction-band bottom. That isn't among the levels above, since the state at a charge of 0 misses being stable by 0.36 eV where it comes nearest. In that state, with one unpaired electron and 62% of the atoms' spin on one C and one La, it has 9 O at 2.36 to 2.85 Å and 6 C at 2.77 to 3.37 Å, where Ba had 11 O at 2.74 to 3.15 Å and 5 C at 3.15 to 3.30 Å (of which 2 O are now 3.51 to 3.54 Å away), and lies 0.3 Å off the site. Stiff modes rule the phonons' mean energy, and far softer ones the atoms' motion, so that Huang–Rhys factor can't be trusted. The hole is taken from its band's edge, though by this method it first traps itself in this crystal, by 0.83 eV, which would lower the zero-phonon line by as much. In our tests in GaN, this method's emission peaks were 0.15 to 0.9 eV too low.", "O₂ is taken as no richer than at 1000 K and 1 bar, and all else is at 0 K. With the Fermi level less than 2.51 eV above the valence-band top, or less than 0.27 eV below the conduction-band bottom, its energy is below zero, so it would form until it had pushed the Fermi level back.", "The level (−2/−3) lies inside r²SCAN's own conduction band, and would leave the gap if it moved with that edge to HSE06's. By this method, the last electron at a charge of −2 and −3 is bound hardly more deeply, if at all, than one that traps itself in the perfect crystal, which gains 1.86 eV with its self-interaction avoided. So it may belong or pass to the host, and those charges may not be stable. This La has its usual valence at a charge of +1, so at −1, −2 and −3 the last electrons may be trapped on the host's atoms beside it. Only the nearest neighbours are listed, so longer bonds may be left out. HSE06 often makes so wide a gap too narrow, by a few tenths of an eV or, in the widest, by over 2 eV, so levels may lie further from one edge or both than is given, and one just inside the true gap may be missed. The edges' error also passes into the formation energies of charged states, and of those with a shallow or localised carrier."]}, "run_times": {"this_property": ["Our DFT code, r²SCAN single point, 7 runs: from 9 s (20 atoms, 36 k-points) to 2.0 min (80 atoms, 1 k-point, charged cell) on 4 vCPUs, summing to 7.9 min.", "Our DFT code, HSE06 single point with band energies (20 atoms, 24 k-points, bands at 2 k-points): 53 s on 16 vCPUs (AMD EPYC).", "Our DFT code, r²SCAN single point with band energies (20 atoms, 72 k-points, bands at 4 k-points): 15 s on 4 vCPUs (AMD EPYC).", "Our DFT code, r²SCAN DFPT Γ-point phonons, permittivity and Born charges with their ground state (20 atoms, 36 k-points, further k-points of its own for the field's response): 36 s on 16 vCPUs (AMD EPYC).", "pydefect, finite-size charge corrections, 22 runs: 2 to 3 s each on 4 vCPUs, summing to 48 s.", "Its runs, timed or not, include those on the perfect crystal, and any on an element, but not those behind its hull of competing phases."]}}